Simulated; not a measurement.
{"formula": "In2Ti2O7", "space_group": "C2/m", "property": "point defect", "of": {"defect": "Al on Ti's site"}, "method": {"name": "r²SCAN supercell at one k-point, searched from several starting structures in PBEsol, relaxed in VASP, given its energies by single points in our DFT code, corrected for its size, and set against HSE06's band edges", "program": "VASP 6.6.1 for the supercells' structures, with our DFT code for their energies, our DFT code for the band edges and the permittivity, and pydefect 0.10.1 for the correction", "known_error": "Twenty-four acceptors' levels were 0.26 eV from measured ones on average, and mostly too deep, and localised holes were up to 0.8 eV too deep; formation energies were 0.5 eV off for Schottky and Frenkel pairs, nearly all in halides, and a like calculation of neutral oxygen vacancies was 0.8 eV off. All those tests but the oxygen vacancies' had VASP's energies for the supercells, and not our DFT code's. The cells weren't relaxed again in our DFT code, which would usually change the energies only slightly. A capture's relaxation and emission peak are more sensitive to that."}, "notes": ["Charges from +3 to −1 were calculated, in a supercell of 66 atoms whose images lie 10.4 Å apart. There, at one mean-value k-point, away from Γ, VASP relaxed 15 defect structures with PBEsol, and then, with r²SCAN, the best at each charge that the defect held. A relaxation stops, often at its first step in the second functional, once it is predicted to gain under 4 meV more in the first or 8 meV in the second, and that gain is counted. One that runs out of steps may have up to 50 meV left. The size correction (after Kumagai and Oba) uses a static permittivity of 10.6 to 18.1 by axis.", "The remaining notes are on the crystal's structure and ground state.", "In a wide-gap oxide of Ti, V, Nb, Ta, Mo or W, the gap in r²SCAN is typically 0 to 15% below the measured edge of absorption, by our tests."], "caution": "Some of these results are doubtful; see the notes after them.", "values": {"host_band_gap_eV": 4.86, "stable_charges": [2, 1, 0, -1], "transition_levels": [{"charges": "+2/+1", "above_valence_band_eV": 0.96, "below_conduction_band_eV": 3.9}, {"charges": "+1/0", "above_valence_band_eV": 1.2, "below_conduction_band_eV": 3.66}, {"charges": "0/-1", "above_valence_band_eV": 1.21, "below_conduction_band_eV": 3.65, "kind": "hole localised at the defect"}], "formation_energy_with_fermi_level_at_valence_band_top_eV": {"+2": -0.23, "+1": null, "0": 1.93, "-1": 3.15}, "formation_energy_with_fermi_level_in_mid_gap_eV": 0.72, "growth_for_these_energies": {"favours_the_defect": "most", "chemical_potentials_from_elements_at_0_K_eV": {"Al": -6.62, "Ti": -7.78}, "in_equilibrium_with": ["the phases into which the crystal would decompose, in its place", "O₂ gas at 1000 K and 1 bar", "solid TiO₂ from the Materials Project", "solid Al₂O₃ from the Materials Project"]}, "unpaired_electrons": {"+2": 1, "+1": null, "0": 1, "-1": 0}, "capture_of_a_carrier": {"charge_before": 0, "captures": "electron", "zero_phonon_line_eV": 3.65, "relaxation_energy_eV": 1.1, "mean_phonon_energy_meV": 54, "huang_rhys_factor": 20.2, "classical_barrier_to_nonradiative_capture_eV": 1.49, "emission_peak_if_radiative_eV": 2.55, "emission_width_at_300_K_eV": 0.65}}, "structure": {"cell": {"a": 6.493, "b": 9.064, "c": 5.208, "beta": 100.72}, "sites": [["In", "4g", 0, 0.3117, 0], ["Ti", "4i", 0.2501, 0, 0.3994], ["O", "2c", 0, 0, 0.5], ["O", "4i", 0.429, 0, 0.7271], ["O", "8j", 0.2322, 0.1699, 0.2062]], "relaxed_in": "r²SCAN", "starting_structure": "a calculated one, made by putting other elements into a structure from the Materials Project or the Crystallography Open Database and relaxing it with the learned potential PET-OMat"}, "ground_state": {"method": "r²SCAN", "program": "our DFT code", "energy_above_hull_meV_per_atom": 33, "magnetic_order": "none"}, "notes_on_the_results": {"notes": ["Aligned by the mean electrostatic potential, HSE06's valence-band top lies 0.67 eV below r²SCAN's, and its conduction-band bottom 0.39 eV above r²SCAN's, whose gap is 3.80 eV with the supercell's settings. Unless it is said below, a deep level stays put while those edges move, so its depth changes by that edge's shift.", "The formation energies and levels are from single points in our DFT code with r²SCAN, at the same k-point, on the structures that VASP relaxed: the perfect cell's and the defect's at charges of +3, +2, +1, 0 and −1, and also as the trapped hole distorts it. The elements' energies are our DFT code's too, as the chemical potentials are. The structures, the spins, the orbitals that decide which states count and the relaxation that follows a capture are VASP's. So are r²SCAN's own gap and band edges above, and the energy by which the perfect crystal traps a carrier, which therefore compares only roughly with the energies here.", "At the level (0/−1) the hole is localised on a single O (one with 1 Al and 2 In neighbours). Its energy is taken from the orbital that it empties, in the distorted cell with that orbital filled, since r²SCAN would spread it out, and moves with the valence-band top from r²SCAN to HSE06.", "At a charge of −1, it has 4 O at 1.78 to 1.82 Å, where Ti had 4 O at 1.80 to 1.88 Å. At a charge of +1, it has 5 O at 1.74 to 1.89 Å, where Ti had 4 O at 1.80 to 1.88 Å, and lies 0.3 Å off the site, and one O atom has moved 1.0 Å off its site, and two O have formed a bond of 1.52 Å. At a charge of +2, with one unpaired electron and 85% of the atoms' spin on two O, it has 5 O at 1.71 to 1.95 Å, where Ti had 4 O at 1.80 to 1.88 Å, and lies 0.4 Å off the site, and one O atom has moved 1.2 Å off its site, and two O have formed a bond of 1.38 Å. At a charge of 0 the defect has the localised hole. 82% of its orbital is on one O, with 8% on another O nearby. The first O's bond to Al, of 1.78 Å, lengthens by 0.05 Å, and its 2 bonds to In, of 2.09 to 2.17 Å, lengthen by between 0.14 and 0.23 Å.", "These energies put the crystal 33 meV per atom above its competing phases of other formulas, so it is taken as level with them, which narrows the chemical potentials' range or fixes them.", "At a charge of 0 the defect can capture an electron from the conduction-band bottom, which frees 3.65 eV. The atoms then move, by 2.6 amu^½ Å in mass-weighted distance, and give 1.10 eV to phonons, so the emission peaks at 2.55 eV. Of that relaxation, 0.33 eV is the correction for the cell's size, mostly for the ions' polarisation beyond it. The motion and its forces are only those within the cell. By the forces that set off that motion, the phonons' mean energy is 54 meV, and so the Huang–Rhys factor is 20. That makes the band 0.57 eV wide at half its height in the cold, and 0.65 eV at 300 K. The two states' parabolas cross 1.5 eV up, which is the classical barrier to capture without light. Any error in HSE06's gap passes into these energies. Stiff modes rule the phonons' mean energy, so the Huang–Rhys factor is a lower bound. The electron is taken from its band's edge, though by this method it first traps itself in this crystal, by 0.29 eV, which would lower the zero-phonon line by as much. In our tests in GaN, this method's emission peaks were 0.15 to 0.9 eV too low.", "By this method a hole also traps itself in the perfect crystal, by 0.47 eV, so no more than the rest of its depth binds it to the defect.", "O₂ is taken as no richer than at 1000 K and 1 bar, and all else is at 0 K. With the Fermi level near enough to the valence-band top, or less than 1.72 eV below the conduction-band bottom, its energy is below zero, so it would form until it had pushed the Fermi level back.", "The charges +1 and 0 are stable by 0.12 eV at most, which is within this method's error, so they may not all be stable. This Al has no valence electron left to give once the defect's charge is −1, so at +1 the further holes are on the host's atoms. Only the nearest neighbours are listed, so longer bonds may be left out. In such a compound of Ti, HSE06's gap may be too wide as well as too narrow, and the levels' depths err with it. The edges' error also passes into the formation energies of charged states, and of those with a shallow or localised carrier.", "With two or more holes, this defect may have a lower structure than the search found, since two O atoms can then bond, and not every pair was tried. So the values that this is likeliest to change aren't given, and the others are for the structures that were found."]}, "run_times": {"this_property": ["Our DFT code, r²SCAN single point (11 atoms, 64 k-points): 7 s on 4 vCPUs (AMD EPYC).", "Our DFT code, HSE06 single point with band energies (11 atoms, 36 k-points, bands at 5 k-points): 35 s on 16 vCPUs (AMD EPYC).", "Our DFT code, r²SCAN single point with band energies (11 atoms, 144 k-points, bands at 4 k-points): 9 s on 4 vCPUs (AMD EPYC).", "Our DFT code, r²SCAN DFPT Γ-point phonons, permittivity and Born charges with their ground state (11 atoms, 64 k-points, further k-points of its own for the field's response): 20 s on 16 vCPUs (AMD EPYC).", "pydefect, finite-size charge corrections, 26 runs: 2 to 3 s each on 4 vCPUs (AMD EPYC), summing to 61 s.", "Our DFT code, r²SCAN single point, 7 runs (66 atoms, 1 k-point): from 25 s (charged cell) to 48 s (spin-polarised, charged cell) on 4 vCPUs (Intel Xeon), summing to 4.2 min.", "Our DFT code, r²SCAN single point with band energies (11 atoms, 144 k-points, bands at 16 k-points): 15 s on 4 vCPUs (Intel Xeon).", "Its runs, timed or not, include those on the perfect crystal, and any on an element, but not those behind its hull of competing phases."]}}